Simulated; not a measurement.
{"formula": "TiCoGe", "space_group": "P-62m", "property": "optical response and colour of a metal", "method": {"name": "r²SCAN", "program": "dft", "known_error": "In our tests on 21 metals, its reflectance near 633 nm missed the measured one by 4 percentage points in the median, but by 19 to 28 in copper, TiN and AuAl₂, and in an earlier test by 38 in VN."}, "notes": ["The spectrum is that of independent particles, without local fields or spin–orbit coupling. The free electrons' damping isn't calculated, but taken as 0.1 eV. The transitions between bands are smeared by 0.1 eV, and their lifetimes, which would smooth peaks and dips, are left out.", "A reflectance is a flat surface's at normal incidence, and the colour is that of its mirror reflection in daylight. They and ε are means over polarisations. The film is free-standing and has that mean ε, and the sunlight is AM1.5G. The sphere is far smaller than the wavelength, and a value for a range is a mean over photon energy. The dip is the lowest clear local minimum from 390 to 750 nm, and its place is only rough.", "The lowest plasmon is taken as the first energy at which ε₁ rises through zero with an ε₂ under 2, or under 5 if that zero is sharp. The strongest peak of energy loss can lie far higher. Over 8 eV ε₁ often grazes zero, so the plasmon can be many eV wide, and another zero could have counted. Its energy hasn't been tested against measurement.", "The remaining notes are on the crystal's structure and ground state.", "A crystal with this formula and space group has been made, but this one began from another, predicted structure, and needn't have the same arrangement of atoms.", "r²SCAN puts the magnetic metals Cr, Fe and Co too low in energy beside many of their compounds, so one that has been made can seem unstable, most of all where that element is among its competing phases.", "r²SCAN can give a metal moments that are too large, or that the real one lacks, and can choose the wrong order."], "caution": "Some of these results are doubtful; see the notes after them.", "structure": {"cell": {"a": 6.656, "c": 3.164}, "sites": [["Ti", "3f", 0.3844, 0, 0], ["Co", "1a", 0, 0, 0], ["Co", "2d", "1/3", "2/3", 0.5], ["Ge", "3g", 0.7252, 0, 0.5]], "relaxed_in": "r²SCAN", "starting_structure": "a calculated one from the Open Quantum Materials Database"}, "values": {"unscreened_plasma_energy_of_free_electrons_eV": 1.84, "least_unscreened_plasma_energy_over_polarisations_eV": 0.69, "polarisation_of_plasmon_and_onset": "along c", "lowest_plasmon_eV": 18.84, "interband_onset_eV": null, "reflectance_percent": {"450 nm": 58, "550 nm": 56, "633 nm": 55, "650 nm": 54}, "permittivity_at_633_nm": {"ε1": 18, "ε2": 28}, "dip_in_reflectance": {"wavelength_nm": 500, "reflectance_percent": 53}, "interband_ε2": {"0.5 eV": 19, "0.75 eV": 16, "1 eV": 15, "1.25 eV": 25, "1.5 eV": 26, "2 eV": 29, "3 eV": 25, "5 eV": 9.9}, "colour_CIELAB": {"L*": 79, "a*": 2, "b*": -1, "C*": 2}, "sunlight_absorbed_by_an_opaque_piece_percent": 46, "daylight_through_a_10_nm_film_percent": 14, "width_of_hyperbolic_range_eV": 0.06, "absorption_of_a_small_sphere_in_water_um2_per_um3": {"400 to 700 nm": 8.0, "700 to 1350 nm": 2.3}, "mean_interband_ε2_from_800_to_2500_nm": 20}, "ground_state": {"method": "r²SCAN", "program": "dft", "energy_above_hull_meV_per_atom": 61, "magnetic_order": "antiferromagnetic"}, "notes_on_the_results": {"notes": ["The free electrons' plasma energy is 1.84 eV (0.7 across c and 3.0 along c). The plasmon is given for light polarised along c, where the crystal conducts best. That polarisation's ε₁ first rises through zero at 0.50 eV, but with an ε₂ of 19 that is too damped to count as a plasmon. The lowest zero that is sharp, or has little loss, is the plasmon at 18.84 eV.", "Up to 8 eV, the mean ε₂ of the transitions between bands has local peaks of 19 at 0.6 eV, 32 at 2.1 eV and 30 at 2.8 eV. For light polarised along c, the ε₂ of the transitions between bands is already over 1 at 0.3 eV, the lowest energy that is looked at, so no onset is given. A clear window, in which it stays under 1 just above the plasmon, is looked for only where the plasmon lies under 5 eV.", "The absorption of a small sphere of it in water has no strong, clear peak between 0.5 and 5 eV, but rises to 53 μm² per μm³ by 5 eV. The sphere's plasmon needs ε₁ near −3.5 and a small ε₂.", "From 0.3 eV, the lowest energy that is looked at, to 0.36 eV the crystal is hyperbolic: ε₁ is negative for one polarisation and positive for another, and in both larger in size than ε₂. The loss matters least at 0.30 eV, where ε is 47 + 15i across c and −53 + 39i along c. Its upper end is set by the negative ε₁, and just beyond it ε is −25 + 27i along c.", "These are the figures of the magnetic order that is given, and can change much with that order. The plasma energy and colour can be far off if the moments are false. Its free electrons move almost only along one direction. Such a metal often opens a gap by a Peierls distortion, which needs a larger cell or less symmetry than the relaxation allows.", "The remaining notes are on the crystal's structure and ground state.", "The crystal lies 61 meV per atom above another structure of this formula, one built by analogy with a form of TiMnGe, in space group Ima2."]}, "run_times": {"this_property": ["r²SCAN single point with independent-particle optics (9 atoms, 1,024 k-points, 134 bands, k·p interpolation between the k-points, spin-polarised): 90 s on 16 vCPUs (AMD EPYC)."]}}